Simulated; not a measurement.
{"formula": "La3Si2", "space_group": "P4/mbm", "property": "relaxed structure and ground state", "method": {"name": "LDA", "program": "dft", "in_general": "The crystal is relaxed with density functional theory in a plane-wave PAW code, using LDA, the local density approximation, with spin. DFT starts from a learned potential's guess (PET-MAD or PET-OMat) where that lies near the starting structure, and from the starting structure too where the guess goes far. A few collinear magnetic orders are tried wherever a moment survives, and the relaxation keeps the starting symmetry unless such an order lowers it. All this is at 0 K, for perfectly ordered crystals, without zero-point energy, spin–orbit coupling, a Hubbard U or long-range dispersion forces.", "caveats": ["Its PAW files were made for PBE, and in tests two programs' LDA formation energies typically differed by 0.01 eV per atom, and by 0.02 in oxides."]}, "values": {"volume_Å3_per_atom": 26.11, "density_g_per_cm3": 6.02, "formation_energy_eV_per_atom": -0.635, "band_gap_eV": 0.0, "magnetic_order": "none"}, "structure": {"cell": {"a": 7.77, "c": 4.325}, "sites": [["La", "2a", 0, 0, 0], ["La", "4h", 0.1768, 0.6768, 0.5], ["Si", "4g", 0.3906, 0.8906, 0]], "relaxed_in": "LDA", "starting_structure": "a calculated one from the Materials Project", "before_relaxation": {"space_group": "P4/mbm", "cell": {"a": 7.956, "c": 4.459}, "sites": [["La", "2a", 0, 0, 0], ["La", "4h", 0.1759, 0.6759, 0.5], ["Si", "4g", 0.391, 0.891, 0]]}}, "notes_on_the_results": {"notes": ["Relaxed La₃Si₂: space group P4/mbm, 10 atoms in the primitive cell, 26.11 Å³ per atom, 6.02 g/cm³", "Neighbours: La1 has 4 Si at 3.15 Å and 8 La at 3.59 Å. La2 has 6 Si (4 at 3.15 and 2 at 3.19 Å) and 5 La (4 at 3.59 and 1 at 3.89 Å). Si has 1 Si at 2.40 Å and 8 La (6 at 3.15 and 2 at 3.19 Å).", "Formation energy: −0.635 eV per atom, from double hcp La (space group P6_3/mmc) and Si (space group Fd-3m).", "Magnetism: no moments. No lower state came from starting with parallel or opposed spins.", "Band gap (LDA): none, so it is a metal. The density of states at the Fermi level, averaged over about 0.1 eV, is 1.28 per eV per atom."]}, "run_times": {"this_calculation": ["LDA single point, 16 runs: from 8 s (10 atoms, 32 k-points, spin-polarised) to 57 s (10 atoms, 128 k-points, spin-polarised, light settings) on 4 vCPUs, summing to 6.6 min.", "LDA single point, 2 runs (20 atoms, 64 k-points, spin-polarised, light settings): 11 to 14 s each on 16 vCPUs.", "LDA relaxation (10 atoms, 160 k-points, 5 steps): 13 s on 4 vCPUs (AMD EPYC).", "LDA single point with band energies (10 atoms, 225 k-points, bands at 108 k-points): 21 s on 4 vCPUs (AMD EPYC).", "Together these used 35 vCPU-minutes."]}}